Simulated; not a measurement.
{"formula": "Mg2ZnN2", "space_group": "I4/mmm", "property": "surface energy and band edges", "of": {"face": "(2 1 1)", "termination": "Mg, with N at 0.25 Å beneath it as cut"}, "method": {"name": "r²SCAN on a slab, with HSE06 for the band edges that are marked so", "program": "dft", "known_error": "In our tests on ten faces, ionisation energies were on average 0.4 eV off in HSE06 and 0.8 in r²SCAN, and up to 1.1 and 1.7 too low (MgO), and seven faces' affinities 0.3 and 0.4 eV off on average, and up to 0.9 and 1.2; the surface energy is untested."}, "notes": ["The cut breaks 18.7 Mg–N (2.23 Å) bonds per nm², for the two new faces together.", "The slab is bare and stoichiometric. A learned potential (PET-OMat) chose its cut and starting positions, from which r²SCAN relaxed it, with its middle held. A reconstruction may have been missed."], "caution": "Some of these results are doubtful; see the notes after them.", "values": {"surface_energy_J_per_m2": 1.0, "ionisation_energy_eV": 4.16, "electron_affinity_eV": 3.41, "ionisation_energy_hse06_eV": 4.5, "electron_affinity_hse06_eV": 3.17, "gap_at_face_eV": 0.74, "tensile_surface_stress_averaged_over_directions_N_per_m": 0.6, "outer_atoms_move_out_from_slab_middle_A": {"Mg": -0.07}}, "structure": {"cell": {"a": 3.128, "c": 12.132}, "sites": [["Mg", "4e", 0, 0, 0.3277], ["Zn", "2a", 0, 0, 0], ["N", "4e", 0, 0, 0.1504]], "relaxed_in": "r²SCAN", "starting_structure": "a calculated one, made by putting other elements into a structure from the Materials Project or the Crystallography Open Database and relaxing it with the learned potential PET-OMat", "slab": {"atoms": 60, "thickness_A": 16.7, "surface_cell": {"a": 6.46, "b": 6.99, "gamma": 109.0}}}, "ground_state": {"method": "r²SCAN", "program": "dft", "energy_above_hull_meV_per_atom": 62, "magnetic_order": "none"}, "notes_on_the_results": {"notes": ["The surface stress isn't converged with thickness: a thinner slab gives 0.4 N/m.", "The remaining notes are on the crystal's structure and ground state.", "The crystal lies 62 meV per atom above another structure of this formula, one from our own calculations in space group I4/mmm too but with its atoms arranged differently.", "At its size, the gap in r²SCAN is typically 20 to 40% too narrow, by our tests, and can be under half the real one."]}, "run_times": {"this_property": ["The learned potential PET-OMat, first guess at the structure, which DFT may not use (5 atoms): 10 s on 4 vCPUs (AMD EPYC).", "The learned potential PET-OMat, screening and relaxations of candidate slabs, 3 runs (at most 128 atoms): from 26 s (1 face) to 2.0 min (12 faces) on 16 vCPUs (Intel Xeon), summing to 3.4 min.", "r²SCAN relaxation in a fixed cell, 5 runs (cell with vacuum): from 8 s (20 atoms, 64 k-points, 2 steps) to 35 s (60 atoms, 16 k-points, 5 steps) on 16 vCPUs (AMD EPYC), summing to 1.8 min.", "r²SCAN relaxation in a fixed cell (15 atoms, 64 k-points, cell with vacuum, 4 steps): 14 s on 4 vCPUs (AMD EPYC).", "r²SCAN single point, 5 runs (cell with vacuum): from 12 s (40 atoms, 9 k-points) to 44 s (60 atoms, 25 k-points) on 16 vCPUs (AMD EPYC), summing to 2.1 min.", "r²SCAN single point, 7 runs: from 8 s (15 atoms, 36 k-points, cell with vacuum) to 16 s (20 atoms, 81 k-points, cell with vacuum) on 4 vCPUs (AMD EPYC), summing to 84 s.", "r²SCAN single point with band energies, 3 runs (cell with vacuum): from 11 s (20 atoms, 81 k-points, bands at 28 k-points) to 56 s (60 atoms, 25 k-points, bands at 20 k-points) on 16 vCPUs (AMD EPYC), summing to 1.8 min.", "r²SCAN single point with band energies, 2 runs (5 atoms, bands at 1 k-point): 5 s (243 k-points) and 6 s (486 k-points) on 4 vCPUs (AMD EPYC).", "HSE06 single point with band energies (5 atoms, 243 k-points, bands at 2 k-points): 11 s on 16 vCPUs (AMD EPYC).", "HSE06 single point, 3 runs (cell with vacuum): from 36 s (15 atoms, 36 k-points) to 18 min (40 atoms, 9 k-points) on 16 vCPUs (AMD EPYC), summing to 22 min.", "Together these used 8.5 vCPU-hours.", "These runs were for 3 cuts of its faces together."]}}